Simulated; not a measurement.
{"formula": "ZnBeSe2", "space_group": "Pmn2_1", "property": "orbital make-up of the electronic states", "method": {"name": "r²SCAN, with Löwdin's projections of the states", "program": "our DFT code", "known_error": "In our tests on 61 crystals, our DFT code and VASP agreed within 0.05 eV on a centre and 1 point on a share nine times in ten, but another choice of orbitals often changes a share by 10 to 60% of itself, and typically moves a centre by 0.1 eV, or by 0.3 for an early metal's d and 0.7 for a metal's p."}, "notes": ["Our DFT code projects the states on free atoms' orbitals, made orthogonal by Löwdin's method, and our own script averages over energy, so counts and shares are approximate.", "A shell's centre is the mean energy of the middle 80% of its filled states, over all its element's atoms, and its marks are the means around their 10% and 90% points. Its count includes its share of the bonds, so a formally empty shell has one too.", "In our tests against measurement (in arXiv:1505.05245 and arXiv:2007.11150), r²SCAN put the d states of Zn and Cd 1.6 to 3.2 eV too high.", "Energies are from the valence-band top, and states are counted down to −17 eV. A shell may have gaps between its marks, so its centre is a mean and needn't be a level. Weight in a distant band can pull a mark far out, and the centre too.", "The shares of the highest filled and the lowest empty state are means over any states that are degenerate with them. Those within 0.3 eV can differ, since a flatter band nearby can outweigh that state.", "These states are calculated without spin–orbit coupling, which would split Se 4p.", "The remaining notes are on the crystal's structure and ground state.", "The gap in r²SCAN is typically 20 to 30% too narrow, by our tests."], "caution": "Some of these results are doubtful; see the notes after them.", "values": {"filled_shells": {"Zn 3d": {"electrons_per_atom": 10.0, "centre_eV": -6.59, "lower_mark_eV": -6.8, "upper_mark_eV": -6.0}, "Se 4p": {"electrons_per_atom": 4.8, "centre_eV": -2.84, "lower_mark_eV": -5.5, "upper_mark_eV": -1.0}}, "shares_within_0.3_eV_of_the_valence_band_top_percent": {"Se 4p": 92, "Zn 3d": 5, "the rest": 3}, "shares_within_0.3_eV_of_the_conduction_band_bottom_percent": {"Se 4p": 11, "the rest": 89}, "shares_of_the_highest_filled_state_percent": {"Se 4p": 93, "Zn 3d": 5, "the rest": 1}, "shares_of_the_lowest_empty_state_percent": {"Se 4p": 5, "the rest": 95}}, "structure": {"cell": {"a": 3.807, "b": 6.664, "c": 6.265}, "sites": [["Zn", "2a", 0, 0.0917, 0], ["Be", "2a", 0, 0.4218, 0.4977], ["Se", "2a", 0, 0.105, 0.3867], ["Se", "2a", 0, 0.435, 0.8619]], "relaxed_in": "r²SCAN", "starting_structure": "a calculated one from the Alexandria database"}, "ground_state": {"method": "r²SCAN", "program": "our DFT code", "energy_above_hull_meV_per_atom": 33, "magnetic_order": "none"}, "notes_on_the_results": {"notes": ["The rest of the states lies in shells that aren't named, such as most elements' outer s, or in no orbital, as between the atoms. At the conduction-band bottom it is so large that the named shells are a poor description. Most metals' empty p shells aren't projected on, so their neighbours' counts and shares take in part of that weight."]}, "run_times": {"this_property": ["Our DFT code, r²SCAN single point with density of states (8 atoms, 112 k-points, 1,215-point k-mesh for the density of states): 22 s on 16 vCPUs (AMD EPYC)."]}}